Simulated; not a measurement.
{"formula": "SrTiO3", "space_group": "Pm-3m", "property": "a dopant's or impurity's charge states, levels and formation energy", "of": {"defect": "B on Sr's site"}, "series": ["Guests on Sr's site in SrTiO3 (Pm-3m)", "B on Sr's site in different crystals"], "results": {"r²SCAN": {"method": {"name": "r²SCAN supercell at one k-point, searched from several starting structures in PBEsol, corrected for its size, and set against HSE06's band edges, with the energies of the states that are stable or nearly so from a larger supercell of 130 atoms", "program": "VASP 6.6.1 for the supercells and the alignment of the band edges, and our DFT code for the host's permittivities, gap in HSE06 and competing phases, with our own scripts for the search, the relaxations and the size correction", "known_error": "As it's run here, 16 levels of single donors were 0.12 eV from measured ones on average, or 39% of their mean depth. It gave no value for 4 more, which may be the harder ones. The tests of the method as it's run here weren't blind: the calculation, and our rules for which values count, were refined after results on those cases had been seen, though nothing was fitted to them. With earlier builds and no larger supercell, a blind test missed our pass mark on 20 donors, whose depths were 0.15 eV from measured ones on average (75% of the mean depth). Formation energies were checked only for 8 interstitial 3d metals in Si, and were 0.43 eV (16%) from measured ones on average, and mostly too low.", "formation_energies": "They are VASP's, all lowered by 0.12 eV, which is our DFT code's difference from it on single points at a charge of +1, each with its own elements. That is because VASP's PAW files here are lighter."}, "values": {"host_band_gap_in_HSE06_eV": 3.33, "stable_charges": [1, 0], "transition_levels": [{"charges": "+1/0", "rests_on": "a hydrogen-like model with r²SCAN's band mass", "above_valence_band_eV": 3.33, "below_conduction_band_eV": 0.0, "kind": "shallow donor"}], "formation_energy_with_fermi_level_at_valence_band_top_eV": {"+1": -1.72, "0": 1.61}, "formation_energy_with_fermi_level_in_mid_gap_eV": -0.05, "growth_for_these_energies": {"favours_the_defect": "most", "chemical_potentials_from_elements_at_0_K_eV": {"B": -0.66, "Sr": -3.26}, "in_equilibrium_with": ["solid TiB₂ from the Materials Project", "solid SrB₄O₇ from the Materials Project", "solid SrTi₁₁O₂₀ from the Materials Project"]}}, "bader_charges": {"method": "Bader's partition of r²SCAN's density in our DFT code, on VASP's structures and spins, in units of e. They are usually much smaller than formal charges.", "by_the_cell's_charge": {"+1": {"guest": 2.39, "atom_that_it_replaces": 1.63, "nearest_neighbours": [{"element": "O", "count": 3, "mean_charge": -1.53, "in_the_perfect_crystal": -1.32}]}}}, "second_code": {"method": "Our DFT code repeated the stable states in r²SCAN as single points on VASP's structures and spins, with its own PAW files and its own energies of the elements. It then searched each for a lower electronic state, with the spin free and the atoms held. The structures, the band edges, any change in a larger supercell and any hydrogen-like estimate are taken from the first calculation, so those aren't checked.", "formation_energy_from_the_elements_in_mid_gap": {"VASP_eV": 2.67, "dft_eV": 2.55, "difference_as_percent": -4.7}, "search_by_charge": {"+1": "It found no state more than 0.05 eV lower."}}}, "HSE06": {"method": {"name": "HSE06 supercell at one k-point, with the atoms relaxed from where r²SCAN left them after a search in PBEsol, and corrected for its size, with r²SCAN's changes of energy in a larger supercell of 130 atoms", "program": "Our DFT code, after the semilocal runs in VASP 6.6.1, with our own scripts for the search, the relaxations and the size correction", "known_error": "As it's run here, 19 levels of single donors were 0.10 eV from measured ones on average, or 32% of their mean depth. It gave no value for 1 more, which may be the harder ones. The tests of the method as it's run here weren't blind: the calculation, and our rules for which values count, were refined after results on those cases had been seen, though nothing was fitted to them. With an earlier build of VASP, no larger supercell and the atoms held, a blind test missed our pass mark on 20 donors, whose depths were 0.13 eV from measured ones on average (59% of the mean depth)."}, "values": {"host_band_gap_eV": 3.33, "stable_charges": [1, 0], "transition_levels": [{"charges": "+1/0", "rests_on": "a hydrogen-like model with r²SCAN's band mass", "above_valence_band_eV": 3.33, "below_conduction_band_eV": 0.0, "kind": "shallow donor"}]}}, "DD-RSH-CAM": {"method": {"name": "DD-RSH-CAM supercell at one k-point, with the atoms relaxed from where r²SCAN left them after a search in PBEsol, and corrected for its size, with r²SCAN's changes of energy in a larger supercell of 130 atoms", "program": "Our DFT code, after the semilocal runs in VASP 6.6.1, with our own scripts for the search, the relaxations and the size correction", "known_error": "As it's run here, 20 levels of single donors were 0.15 eV from measured ones on average, or 50% of their mean depth, and mostly too deep. The tests of the method as it's run here weren't blind: the calculation, and our rules for which values count, were refined after results on those cases had been seen, though nothing was fitted to them. With an earlier build of VASP, no larger supercell and the atoms held, a blind test missed our pass mark on 17 donors, whose depths were 0.19 eV from measured ones on average (79% of the mean depth)."}, "values": {"host_band_gap_eV": 4.27, "stable_charges": [1, 0], "transition_levels": [{"charges": "+1/0", "above_valence_band_eV": 3.81, "below_conduction_band_eV": 0.45}], "capture_of_a_carrier": {"charge_before": 0, "captures": "hole", "zero_phonon_line_eV": 3.81, "relaxation_energy_eV": 0.96, "mean_phonon_energy_meV": 94, "huang_rhys_factor": 10.2, "classical_barrier_to_nonradiative_capture_eV": 2.14, "emission_peak_if_radiative_eV": 2.86, "emission_width_at_300_K_eV": 0.72}}}}, "agreement": "The functionals r²SCAN, HSE06 and DD-RSH-CAM agree that this defect can turn positive (a donor level), and that it is stable at a charge of +1 and 0. A level counts here however deep it is, and needn't dope the crystal. The one level that can be compared is (+1/0): r²SCAN, HSE06 and DD-RSH-CAM put it 100%, 100% and 89% of the way up their gaps, and differ by 11% of the gap. In r²SCAN and HSE06 it is taken as shallow, with a hydrogen-like model's depth. These results aren't independent: the hybrids start from r²SCAN's structures and spins, or from each other's, and try no other charge, and r²SCAN takes HSE06's band edges.", "formation_energy_from_the_elements_in_mid_gap": {"about": "The guest comes from its element at 0 K, and any atom that it replaces returns to its own, so no compound limits their chemical potentials. The Fermi level is in the middle of HSE06's gap, and each method has its own lowest charge there. The elements have r²SCAN's structures and magnetic orders in each method, but for weak moments and moves worth under 0.05 eV, and any change that r²SCAN found in a larger supercell is added in each. Unless it's noted otherwise, the r²SCAN and rev-vdW-DF2 values are VASP's, shifted by our DFT code's difference from it on single points in r²SCAN. The HSE06 value comes from the same code and supercells as its levels, with no dispersion forces. The rev-vdW-DF2 value comes from single points in VASP on r²SCAN's structures and spins, at each charge within 0.5 eV of the lowest in r²SCAN. HSE06's and rev-vdW-DF2's formation energies haven't been checked against measurements.", "r²SCAN": {"program": "VASP, shifted towards our DFT code", "charge": 1, "energy_eV": 2.55}, "HSE06": {"program": "our DFT code", "charge": 1, "energy_eV": 1.97, "by_charge_with_fermi_level_at_valence_band_top_eV": {"+1": 0.31}}, "rev-vdW-DF2": {"program": "VASP, shifted towards our DFT code", "charge": 1, "energy_eV": 2.57}, "agreement": {"on_the_sign": "they agree", "spread_eV": 0.6, "spread_as_percent_of_the_mean_size": 25}}, "explaining_quantities": {"about": "These are for the first supercell, and the charges that came out stable, except those whose energy is only an estimate. Each functional relaxes from the last one's structure, and stops once it's predicted to gain under 8 meV more (16 in r²SCAN, after its first step), so distances may be a few hundredths of an Å off its own minimum, or still the last one's. One k-point can split bonds that should be equal, by as much as 6% for a soft centre in a narrow gap, and so a splitting of that size doesn't show a real distortion. A guest's move off its site may be false too. Orbitals are Kohn–Sham ones at the supercell's one k-point, which misses the band edges, and count from that functional's own valence-band top with no correction for the cell's charge, so they aren't transition levels. The nearest atoms needn't all be bonded.", "host_band_edges_on_r²SCAN's_structure_with_the_mean_potentials_aligned": {"r²SCAN": {"valence_band_top_eV": 0.0, "conduction_band_bottom_eV": 2.24}, "HSE06": {"valence_band_top_eV": -0.7, "conduction_band_bottom_eV": 2.63}}, "r²SCAN": {"moments_and_shares": "within VASP's atomic spheres", "nearest_atoms_of_the_replaced_atom_Å": {"O": [2.76, 2.76, 2.76, 2.76, 2.76, 2.76, 2.76, 2.76, 2.76, 2.76, 2.76, 2.76]}, "by_charge": {"+1": {"nearest_atoms_Å": {"O": [1.38, 1.38, 1.4, 2.95, 3.01, 3.03, 3.21, 3.21], "Ti": [2.58, 2.58, 3.22], "Sr": [2.71]}, "guest_off_its_site_Å": 1.63, "largest_move_of_a_host_atom_Å": 0.74, "the_cell's_moment_μB": 0, "highest_filled_orbital": {"eV": -0.32, "percent_on_the_guest": 0}, "lowest_empty_orbital": {"eV": 2.57, "percent_on_the_guest": 0}}}}, "HSE06": {"moments_and_shares": "Hirshfeld's and Voronoi's, in our DFT code", "nearest_atoms_of_the_replaced_atom_Å": {"O": [2.76, 2.76, 2.76, 2.76, 2.76, 2.76, 2.76, 2.76, 2.76, 2.76, 2.76, 2.76]}, "by_charge": {"+1": {"nearest_atoms_Å": {"O": [1.37, 1.38, 1.39, 2.95, 3.01, 3.03, 3.2, 3.2], "Ti": [2.58, 2.58, 3.23], "Sr": [2.7]}, "guest_off_its_site_Å": 1.67, "largest_move_of_a_host_atom_Å": 0.74, "the_cell's_moment_μB": 0, "highest_filled_orbital": {"eV": -0.34, "percent_on_the_guest": 0}, "lowest_empty_orbital": {"eV": 3.79, "percent_on_the_guest": 0}}}}, "DD-RSH-CAM": {"moments_and_shares": "Hirshfeld's and Voronoi's, in our DFT code", "nearest_atoms_of_the_replaced_atom_Å": {"O": [2.76, 2.76, 2.76, 2.76, 2.76, 2.76, 2.76, 2.76, 2.76, 2.76, 2.76, 2.76]}, "by_charge": {"+1": {"nearest_atoms_Å": {"O": [1.36, 1.37, 1.39, 2.94, 3.02, 3.04, 3.2, 3.2], "Ti": [2.58, 2.58, 3.23], "Sr": [2.68]}, "guest_off_its_site_Å": 1.71, "largest_move_of_a_host_atom_Å": 0.74, "the_cell's_moment_μB": 0, "highest_filled_orbital": {"eV": -0.34, "percent_on_the_guest": 0}, "lowest_empty_orbital": {"eV": 4.74, "percent_on_the_guest": 0}}, "0": {"nearest_atoms_Å": {"O": [1.36, 1.36, 1.39, 2.96, 3.03, 3.03, 3.19, 3.2], "Ti": [2.57, 2.57, 3.24], "Sr": [2.68]}, "guest_off_its_site_Å": 1.71, "largest_move_of_a_host_atom_Å": 0.75, "the_cell's_moment_μB": 1, "moment_on_the_guest_μB": 0.0, "highest_filled_orbital": {"eV": 2.23, "percent_on_the_guest": 0}, "lowest_empty_orbital": {"eV": 4.93, "percent_on_the_guest": 0}}}}}, "structure": {"host": {"relaxed_in": "r²SCAN", "relaxed_by": "our DFT code", "cell": {"a": 3.907}, "sites": [["Sr", "1a", 0, 0, 0], ["Ti", "1b", 0.5, 0.5, 0.5], ["O", "3c", 0, 0.5, 0.5]], "starting_structure": "a measured one from the Crystallography Open Database"}, "defect_in_r²SCAN": {"supercell_vectors_Å": [[3.907, 7.813, 3.907], [3.907, 3.907, -7.813], [-3.907, 7.813, -3.907]], "the_16_nearest_atoms_from_the_guest_by_charge_Å": {"+1": [["O", -0.19, -1.25, 0.55], ["O", -0.19, 1.25, 0.55], ["O", -0.07, 0.0, -1.4], ["Ti", -0.44, -2.07, -1.47], ["Ti", -0.43, 2.08, -1.48], ["Sr", -2.64, 0.01, 0.59], ["O", -0.44, 0.02, 2.91], ["O", 1.56, -2.14, -1.44], ["O", 1.57, 2.16, -1.42], ["O", -2.3, -1.83, -1.29], ["O", -2.29, 1.84, -1.31], ["Ti", -0.43, 1.88, 2.57], ["Ti", -0.42, -1.88, 2.61], ["O", 1.58, -1.94, 2.63], ["O", 1.57, 1.96, 2.62], ["O", 3.47, 0.0, -1.28]]}}}, "notes": {"on all the methods": ["The perfect crystal gains by a distortion that a defect or a carrier set off in another calculation, so it is probably unstable at 0 K. These numbers count from the undistorted form, and a state whose cell has taken up that distortion comes out too low.", "Charges from +1 to −1 were calculated, in a supercell of 60 atoms whose images lie 9.6 Å apart. There, at one mean-value k-point, away from Γ, VASP relaxed 25 defect structures with PBEsol, and then, with r²SCAN, the best at each charge that the defect held. A relaxation stops, often at its first step in the second functional, once it is predicted to gain under 4 meV more in the first or 8 meV in the second (16 after its first step), and that gain is counted. One that runs out of steps may have up to 50 meV left. The size correction (after Kumagai and Oba) uses a static permittivity taken as over 200. In our DFT code's perturbation theory with r²SCAN a polar vibration is imaginary, at 91i cm⁻¹, so the crystal has no static permittivity of its own, and that vibration is taken as real and very soft. Of the structures in PBEsol, 12 began from random distortions, at a charge of +1. Where PBEsol left other forms near the best there, the lowest few were relaxed in r²SCAN too. Last, one in PBEsol began from the best structure of a nearby charge. That stage found no clearly lower state that is counted.", "Only the nearest neighbours are listed, so longer bonds may be left out.", "Every value leaves out spin–orbit coupling, which in r²SCAN narrows the host's gap by 0.02 eV (1%).", "The host was relaxed with its symmetry kept. On a coarser k-mesh that both codes took, VASP's gap with the supercell's PAW files differs from our DFT code's in HSE06 by −0.077 eV (−2.3%), and in DD-RSH-CAM by −0.089 eV (−2.1%). The conduction-band bottom is set by our DFT code's gap, so depths below it from VASP's cells would change by as much against VASP's own.", "DD-RSH-CAM's share of exact exchange comes from the electronic permittivity in r²SCAN, and wasn't made self-consistent. Fitted to the screening in the random-phase approximation on r²SCAN's bands, its inverse range is 1.43 Å⁻¹.", "The search can still miss a lower structure. In 91 settled defects of a random sample, twelve further random starting structures at each charge that they held lowered the least energy at some Fermi level by over 0.1 eV in 11, in r²SCAN's first supercell. The median of those falls was 0.4 eV (17% of the gap), and the largest 1.9 eV. Counting unstable charges too, 27 of 424 states fell by over 0.1 eV. This record's values include no such further random structures.", "To scale any error here, 0.1 eV is 3% of this crystal's gap in HSE06. The tests and other runs of ours that the methods' notes cite mostly used earlier builds of the programs."], "on r²SCAN": ["Aligned by the mean electrostatic potential, HSE06's valence-band top lies 0.70 eV below r²SCAN's, and its conduction-band bottom 0.39 eV above r²SCAN's, whose gap is 2.24 eV with the supercell's settings. Unless it is said below, a deep level stays put while those edges move, so its depth changes by that edge's shift.", "With r²SCAN, VASP also relaxed the states that are stable or nearly so in a larger supercell, of 130 atoms whose images lie 12.4 Å apart, and corrected them likewise. That changed their energies by −0.30 eV at +1. The results include those changes, while the structures are the first cell's. Any other charge takes the change of the nearest one that was repeated. Counting from the valence-band top, the first cell alone gave (+1/0) shallow, under 0.01 eV from the conduction-band bottom by a hydrogen-like model. A still larger cell might move the formation energy by up to as much again, either way.", "The level (+1/0) is shallow: no deeper state of its electron was found by a search that began in PBEsol, and a hydrogen-like model with a calculated band mass of 0.89 free-electron masses binds it by under 0.01 eV.", "At a charge of +1, it has 4 O at 1.38 to 2.95 Å, where Sr had 12 O at 2.76 Å (of which 8 O are now 3.01 to 4.39 Å away), and lies 1.6 Å off the site, and 2 O atoms have moved 0.7 Å towards the defect's site.", "With the Fermi level at the valence-band top, the formation energy is 7.53 eV at a charge of −1. By these runs that charge is never stable, and in a larger cell the defect may not keep it.", "O₂ is taken as no richer than at 1000 K and 1 bar, and all else is at 0 K. With the Fermi level less than 1.72 eV above the valence-band top its energy is below zero, so it would form until it had pushed the Fermi level back.", "In such a compound of Ti, HSE06's gap may be too wide as well as too narrow, and the levels' depths err with it. The edges' error also passes into the formation energies of charged states, and of those with a shallow or localised carrier.", "The chemical potentials rest on energies at 0 K in r²SCAN, by our DFT code, of the elements, the host and any competing phases, each relaxed within its symmetry and searched for lower magnetic states in small cells. Those phases were picked from lists of known and predicted crystals by earlier calculations and learned potentials' estimates, so one may have been missed. Unmeasured cells that seem to be only the host with a little of the guest weren't counted."], "on HSE06": ["Our DFT code then relaxed the perfect cell and three of the defect's structures in HSE06, on the same lattice. The perfect cell's atoms hardly moved. The valence-band top is the perfect cell's highest level, moved by HSE06's step from its k-point to the true top, and the gap of 3.3 eV is HSE06's by our DFT code.", "At each structure's end our DFT code searched for a lower electronic state, with the net spin free. The atoms were held in that search, so it can miss a state that is lower only once they have moved. For the states that count it found none more than 0.03 eV lower.", "With r²SCAN, VASP also relaxed the states that are stable or nearly so in a larger supercell, of 130 atoms whose images lie 12.4 Å apart, and corrected them likewise. That changed their energies by −0.30 eV at +1. HSE06 wasn't run in that cell, and its energies at those charges are given the same changes. Any other charge takes the change of the nearest one that was repeated.", "As the Fermi level rises through the gap, the defect's charge goes from +1 to 0. (+1/0) is shallow: no deeper state of its electron was found, and a hydrogen-like model with a calculated band mass of 0.89 free-electron masses binds it by under 0.01 eV. No negative state was found to be stable in the gap.", "Counting from the valence-band top, the study from r²SCAN's energies, in the same gap, has (+1/0) shallow, under 0.01 eV from the conduction-band bottom by a hydrogen-like model.", "At a charge of +1, it has 4 O at 1.37 to 2.95 Å, where Sr had 12 O at 2.76 Å (of which 8 O are now 3.01 to 4.40 Å away), and lies 1.7 Å off the site, and 2 O atoms have moved 0.7 Å towards the defect's site.", "The defect's own relaxation in HSE06 gained 0.10 eV at +1, 0.17 eV at 0 and 0.12 eV at −1.", "A shallow level's depth isn't the hybrid's own, since the model takes the mass and permittivity that the study in r²SCAN used. In such a compound of Ti, HSE06's gap may be too wide as well as too narrow, and the levels' depths err with it."], "on DD-RSH-CAM": ["Our DFT code then relaxed the perfect cell and three of the defect's structures in DD-RSH-CAM, on the same lattice. The perfect cell's atoms hardly moved. The valence-band top is the perfect cell's highest level, moved by DD-RSH-CAM's step from its k-point to the true top, and the gap of 4.3 eV is DD-RSH-CAM's by our DFT code. DD-RSH-CAM's share of exact exchange falls from 100% at short range to 18% at long range, which is the inverse of the crystal's electronic permittivity, and is half way between at 0.3 Å. Where a band edge is made of d levels whose shell isn't full, DD-RSH-CAM's gap can be far too wide: by 1 to 3 eV in the monoxides from MnO to NiO (Liu et al., 2020, J. Phys.: Condens. Matter 32, 015502). In our tests it is 0.7 eV too wide in TiO₂, whose shell is empty, and in LiCoO₂, whose cobalt has no moment, it is 6.5 eV where HSE06 gives 4.2.", "At each structure's end our DFT code searched for a lower electronic state, with the net spin free. The atoms were held in that search, so it can miss a state that is lower only once they have moved. For the states that count it found none more than 0.03 eV lower.", "With r²SCAN, VASP also relaxed the states that are stable or nearly so in a larger supercell, of 130 atoms whose images lie 12.4 Å apart, and corrected them likewise. That changed their energies by −0.30 eV at +1. DD-RSH-CAM wasn't run in that cell, and its energies at those charges are given the same changes. Any other charge takes the change of the nearest one that was repeated.", "As the Fermi level rises through the gap, the defect's charge goes from +1 to 0. (+1/0) lies 3.81 eV above the valence-band top and 0.45 eV below the conduction-band bottom. No negative state was found to be stable in the gap.", "Counting from the valence-band top, the study from r²SCAN's energies, in HSE06's gap of 3.3 eV, has (+1/0) shallow, under 0.01 eV from the conduction-band bottom by a hydrogen-like model.", "At a charge of +1, it has 4 O at 1.36 to 2.94 Å, where Sr had 12 O at 2.76 Å (of which 8 O are now 3.02 to 4.43 Å away), and lies 1.7 Å off the site, and 2 O atoms have moved 0.7 Å towards the defect's site. At a charge of 0, with one unpaired electron and 80% of the atoms' spin on one Ti, it has 3 O at 1.37 Å, where Sr had 12 O at 2.76 Å (of which 9 O are now 2.96 to 4.43 Å away), and lies 1.7 Å off the site, and 2 O atoms have moved 0.7 Å towards the defect's site.", "The defect's own relaxation in DD-RSH-CAM gained 0.16 eV at +1, 0.56 eV at 0 and 0.17 eV at −1.", "At a charge of 0 the defect can capture a hole from the valence-band top, which frees 3.81 eV. The atoms then move, by 1.4 amu^½ Å in mass-weighted distance, and give 0.96 eV to phonons, so the emission peaks at 2.86 eV. Of that relaxation, 0.29 eV is the correction for the cell's size, mostly for the ions' polarisation beyond it. The motion and its forces are only those within the cell. By the forces that set off that motion, the phonons' mean energy is 94 meV, and so the Huang–Rhys factor is 10. That makes the band 0.71 eV wide at half its height in the cold, and 0.72 eV at 300 K. The two states' parabolas cross 2.1 eV up, which is the classical barrier to capture without light. Any error in DD-RSH-CAM's gap passes into these energies. Stiff modes rule the phonons' mean energy, so the Huang–Rhys factor is a lower bound. This hybrid's light, as it's calculated here, wasn't checked against measurement."]}, "run_times": ["HSE06 single point, with a search for lower states, in our DFT code (60 atoms): 207 s on 8 vCPUs (AMD EPYC).", "HSE06 relaxation, with a search for lower states, in our DFT code, 4 runs (60 atoms): 86 to 955 s each on 8 vCPUs (AMD EPYC, Intel Xeon).", "HSE06 band edges of the host in our DFT code (5 atoms): 6 s on 16 vCPUs (AMD EPYC).", "DD-RSH-CAM single point, with a search for lower states, in our DFT code, 2 runs (60 atoms): 233 to 386 s each on 8 vCPUs (AMD EPYC, Intel Xeon).", "DD-RSH-CAM relaxation, with a search for lower states, in our DFT code, 5 runs (60 atoms): 120 to 3,949 s each on 8 vCPUs (AMD EPYC, Intel Xeon).", "DD-RSH-CAM band edges of the host in our DFT code (5 atoms): 7 s on 16 vCPUs (AMD EPYC).", "HSE06 single point of a reference in our DFT code, 2 runs (1 to 12 atoms): 17 to 20 s each on 8 vCPUs (AMD EPYC).", "r²SCAN single point, with a search for lower states, in our DFT code, 2 runs (60 atoms): 43 to 73 s each on 8 vCPUs (AMD EPYC, Intel Xeon).", "r²SCAN single point of a reference in our DFT code, 2 runs (1 to 12 atoms): 3 to 4 s each on 8 vCPUs (AMD EPYC)."]}